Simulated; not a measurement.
{"formula": "CaPbO3", "space_group": "Pnma", "property": "effective masses", "method": {"name": "r²SCAN without spin–orbit coupling or phonons, as the bare bands' conductivity masses, averaged over each edge's carriers at 300 K", "program": "The DFT code and BoltzTraP2 26.3.1", "known_error": "In our tests against HSE06 with spin–orbit coupling, r²SCAN's mean masses were 8% off for the electrons of 12 semiconductors and 13% off for the holes of nine, which were mostly too light."}, "notes": ["A carrier's mass is the harmonic mean over directions.", "The distance to the next band is the least at one k-point, among the states within 0.1 eV of the edge.", "The remaining notes are on the crystal's structure and ground state.", "A real form can lie above another if it is made at high pressure or temperature. DFT can also misrank two forms, as r²SCAN puts rutile above anatase, and hcp Co above bcc.", "The gap in r²SCAN is typically 20 to 30% too narrow, by our tests."], "structure": {"cell": {"a": 5.91, "b": 8.172, "c": 5.664}, "sites": [["Ca", "4c", 0.0607, 0.25, 0.4819], ["Pb", "4a", 0, 0, 0], ["O", "4c", 0.4406, 0.25, 0.6267], ["O", "8d", 0.1953, 0.5666, 0.6904]], "relaxed_in": "r²SCAN", "starting_structure": "a calculated one from the Materials Project"}, "values": {"electron_mass_mₑ": 0.49, "electron_masses_by_direction_mₑ": {"along a": 0.45, "along b": 0.47, "along c": 0.57}, "electron_density_of_states_mass_mₑ": 0.48, "effective_density_of_conduction_states_at_300_K_per_cm3": 8.3e+18, "conduction_bottom_at": "Γ", "distance_to_the_next_conduction_band_eV": 1.74, "hole_mass_mₑ": 1.4, "hole_masses_by_direction_mₑ": {"along a": 1.0, "along b": 1.6, "along c": 1.9}, "hole_density_of_states_mass_mₑ": 2.2, "effective_density_of_valence_states_at_300_K_per_cm3": 8.1e+19, "valence_top_at": "Γ", "distance_to_the_next_valence_band_eV": 0.0}, "ground_state": {"method": "r²SCAN", "program": "dft", "energy_above_hull_meV_per_atom": 17, "magnetic_order": "none"}, "notes_on_the_results": {"notes": ["The remaining notes are on the crystal's structure and ground state.", "The crystal lies 17 meV per atom above another structure of this formula, one from OQMD in space group R-3."]}, "run_times": {"this_property": ["r²SCAN single point with band energies, 5 runs (20 atoms, 36 k-points): from 9 s (bands at 45 k-points) to 23 s (bands at 320 k-points) on 16 vCPUs (AMD EPYC), summing to 77 s.", "r²SCAN single point with band energies (20 atoms, 36 k-points, bands at 17 k-points): 17 s on 4 vCPUs (AMD EPYC).", "BoltzTraP2, band interpolation and Boltzmann transport (20 atoms, 8 bands, 496 irreducible k-points): 15 s on 4 vCPUs (AMD EPYC).", "Together these used 23 vCPU-minutes."]}}